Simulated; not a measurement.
{"formula": "Li2RhGa", "space_group": "F-43m", "property": "plasma frequency and Fermi velocity", "method": {"name": "r²SCAN", "program": "The DFT code and BoltzTraP2 26.3.1", "known_error": "In our tests on 28 metals, its plasma frequencies missed the measured ones by 13% in the median and were mostly too high, most of all in the magnets Fe and FeSn, at 1.7 and 2.6 times the measured."}, "notes": ["BoltzTraP2 interpolated the bands from 145 irreducible k-points. The sums over the Fermi surface are at 300 K, without spin–orbit coupling. The plasma frequency is Drude's, unscreened. All electrons are taken to have one mean free path λ, which isn't calculated. Correlations that make electrons heavier are left out."], "structure": {"cell": {"a": 5.942}, "sites": [["Li", "4a", 0, 0, 0], ["Li", "4c", 0.25, 0.25, 0.25], ["Rh", "4b", 0.5, 0.5, 0.5], ["Ga", "4d", 0.75, 0.75, 0.75]], "relaxed_in": "r²SCAN", "starting_structure": "a measured one from the Crystallography Open Database"}, "values": {"plasma_frequency_eV": 6.71, "rms_fermi_velocity_1e5_m_per_s": 8.6, "resistivity_times_mean_free_path_1e-16_ohm_m2": 9.53}, "ground_state": {"method": "r²SCAN", "program": "dft", "energy_above_hull_meV_per_atom": 0, "magnetic_order": "none"}, "notes_on_the_results": {"notes": ["On their own k-mesh, these sums have 0.31 states per eV and atom at the Fermi level."]}, "run_times": {"this_property": ["r²SCAN single point with band energies, 3 runs (4 atoms, 1,024 k-points): from 10 s (bands at 145 k-points) to 14 s (bands at 56 k-points) on 4 vCPUs, summing to 36 s.", "BoltzTraP2, band interpolation and Boltzmann transport, 2 runs (4 atoms, 3 bands): 8 s (56 irreducible k-points) and 8 s (145 irreducible k-points) on 4 vCPUs (Intel Xeon).", "Together these used 3.5 vCPU-minutes."]}}